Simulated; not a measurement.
{"formula": "YFeGe2", "space_group": "P2_1/m", "property": "magnetic ground state among collinear orders", "method": {"name": "r²SCAN", "program": "dft", "known_error": "On metals of V to Ni other than oxides and halides in our tests, it told rightly whether a magnet has a net moment or is an antiferromagnet in 82 of 96, made strong magnets' net moments 14% too large on average, and gave moments to 13 of 22 that have no magnetic order."}, "notes": ["The moments are spins alone, and a site's is that within a sphere whose radius is about 0.4 of its atom's shortest bond.", "r²SCAN puts the magnetic metals Cr, Fe and Co too low in energy beside many of their compounds, so one that has been made can seem unstable, most of all where that element is among its competing phases.", "r²SCAN can give a metal moments that are too large, or that the real one lacks, and can choose the wrong order."], "caution": "Some of these results are doubtful; see the notes after them.", "structure": {"cell": {"a": 4.321, "b": 4.196, "c": 8.292, "beta": 103.56}, "sites": [["Y", "2e", 0.1366, 0.25, 0.2147], ["Fe", "2e", 0.369, 0.25, 0.6227], ["Ge", "2e", 0.423, 0.25, 0.9056], ["Ge", "2e", 0.7991, 0.25, 0.4996]], "relaxed_in": "r²SCAN", "starting_structure": "a calculated one from the Materials Project"}, "values": {"magnetic_order": "antiferromagnetic", "kind_of_order_is_decided_in_this_method": true, "net_moment_μB_per_formula_unit": 0.0, "site_moments_μB": {"Fe": [1.77, -1.77]}, "list_of_orders_from_another_structure_or_filling": [{"order": "the ground state's order (spins opposed in half of the Fe–Fe pairs at 3.59 Å, all at 4.30 Å, none at 4.32 Å and all at 6.42 Å)", "energy_meV_per_magnetic_atom": -20}, {"order": "spins opposed in half of the Fe–Fe pairs at 3.59 Å, none at 4.30 Å, all at 4.32 Å and half at 6.42 Å", "energy_meV_per_magnetic_atom": -17.9}, {"order": "spins opposed in half of the Fe–Fe pairs at 3.59 Å, all at 4.30 Å, none at 4.32 Å and none at 6.42 Å", "energy_meV_per_magnetic_atom": -13.6}, {"order": "parallel spins", "energy_meV_per_magnetic_atom": 0}, {"order": "spins opposed in all of the Fe–Fe pairs at 3.59 Å, none at 4.30 Å, none at 4.32 Å and none at 6.42 Å", "energy_meV_per_magnetic_atom": 0.4}]}, "ground_state": {"method": "r²SCAN", "program": "dft", "energy_above_hull_meV_per_atom": 81}, "notes_on_the_results": {"notes": ["By their coarse meshes of k-points, the list's energies can be several meV off.", "The runs in the list of orders had another structure, spin state or filling of the orbitals than the ground state, so their energies don't measure the coupling of its spins.", "The crystal's relaxation began in space group Cmcm with 8 atoms in the primitive cell, and didn't keep that symmetry.", "Spins are parallel out to 3.30 Å, and opposed in all of the Fe–Fe pairs at 3.96 Å and in none at 4.20 Å. The spins form alternating (101) layers, 3.4 Å apart.", "This is the lowest state found from 14 collinear starts. The list's distances and energies, per Fe, are from rougher runs with fewer k-points, on the structure to which parallel spins first relaxed. With the two compared states relaxed and with the full k-points, this state lies 68 meV per Fe below parallel spins. The list leaves out further states, from +5.3 up.", "This order ends lower than in the list, after a relaxation that strains the crystal by up to 2.9% and shifts atoms by up to 0.25 Å.", "Parallel spins gain 142 meV per Fe by a distortion that changes the crystal's symmetry, to which an opposed order led, and the comparison allows for that."]}}